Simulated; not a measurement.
{"formula": "CaSn4Te5", "space_group": "Immm", "property": "band gap", "method": {"name": "HSE06, without phonons or spin–orbit coupling, but for the values that name the coupling", "program": "dft", "known_error": "In our tests on 27 semiconductors to which it gave under 1 eV, HSE06 missed the measured gap by 0.2 eV on average."}, "notes": ["HSE06's band edges were sought on its k-mesh, at points where the ground state's bands lie at or near their edges, and where its own levels pointed to a narrower gap. So a place that symmetry doesn't fix is usually taken from those bands, and is only rough.", "The change that spin–orbit coupling makes to the gap is from HSE06 made self-consistent with it.", "In our tests on 16 gaps under 4 eV, HSE06 with the coupling was 0.2 eV narrower than measured on average, and it can be 1 eV narrower in an ionic crystal.", "Coordinates of k are in the reciprocal axes of the conventional cell.", "The remaining notes are on the crystal's structure and ground state.", "The ground state's two gaps alone don't show whether spin–orbit coupling has inverted the bands."], "values": {"band_gap_eV": 0.62, "gap_type": "indirect", "valence_top_at": "near k = (0, 0.45, 0)", "conduction_bottom_at": "zone-boundary point k = (0.5, 0.5, 0)", "least_direct_gap_eV": 0.68, "least_direct_gap_at": "near k = (0, 0.45, 0)", "band_gap_with_spin_orbit_eV": 0.4, "gap_type_with_spin_orbit": "direct, or nearly so", "least_direct_gap_with_spin_orbit_eV": 0.4}, "structure": {"cell": {"a": 4.485, "b": 6.333, "c": 22.481}, "sites": [["Ca", "2a", 0, 0, 0], ["Sn", "4i", 0, 0, 0.2009], ["Sn", "4i", 0, 0, 0.3999], ["Te", "2d", 0.5, 0, 0.5], ["Te", "4j", 0.5, 0, 0.1003], ["Te", "4j", 0.5, 0, 0.3005]], "relaxed_in": "r²SCAN+rVV10", "starting_structure": "a calculated one from the Alexandria database"}, "ground_state": {"method": "r²SCAN+rVV10", "program": "dft", "energy_above_hull_meV_per_atom": 19, "band_gap_eV": 0.46, "band_gap_with_spin_orbit_eV": 0.25, "magnetic_order": "none"}, "run_times": {"this_property": ["HSE06 single point with band energies, 3 runs (10 atoms): from 18 s (15 k-points, bands at 9 k-points) to 37 s (64 k-points, bands at 8 k-points) on 16 vCPUs (AMD EPYC), summing to 89 s.", "HSE06+SOC single point with band energies, 4 runs (10 atoms, 48 k-points): from 2.2 min (bands at 2 k-points) to 3.1 min (bands at 10 k-points) on 32 vCPUs (AMD EPYC), summing to 10 min.", "Together these used 6.0 vCPU-hours."]}}